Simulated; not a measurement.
{"formula": "MgTa2Ru5B2", "space_group": "P4/mbm", "property": "orbital make-up of the electronic states", "method": {"name": "r²SCAN, with Löwdin's projections of the states", "program": "our DFT code", "known_error": "In our tests on 61 crystals, our DFT code and VASP agreed within 0.05 eV on a centre and 1 point on a share nine times in ten, but another choice of orbitals often changes a share by 10 to 60% of itself, and typically moves a centre by 0.1 eV, or by 0.3 for an early metal's d and 0.7 for a metal's p."}, "notes": ["Our DFT code projects the states on free atoms' orbitals, made orthogonal by Löwdin's method, and our own script averages over energy, so counts and shares are approximate.", "A shell's centre is the mean energy of the middle 80% of its filled states, over all its element's atoms, and its marks are the means around their 10% and 90% points. Its count includes its share of the bonds, so a formally empty shell has one too.", "Energies are from the Fermi level, and states are counted down to −12 eV, or −17 for Ta 5d and B 2p. A shell may have gaps between its marks, so its centre is a mean and needn't be a level. Weight in a distant band can pull a mark far out, and the centre too.", "Densities of states are of both spins, and are converged to about 5%, except beside narrow peaks and in dips. Those at the Fermi level are averaged over about 0.1 eV, so beside a steep edge they take in its tail.", "The rest of the states lies in shells that aren't named, such as most elements' outer s, or in no orbital, as between the atoms. Most metals' empty p shells aren't projected on, so their neighbours' counts and shares take in part of that weight.", "These states are calculated without spin–orbit coupling, which would split Ta 5d."], "values": {"filled_shells": {"Ta 5d": {"electrons_per_atom": 3.7, "centre_eV": -2.84, "lower_mark_eV": -5.5, "upper_mark_eV": -0.8}, "Ru 4d": {"electrons_per_atom": 7.4, "centre_eV": -2.71, "lower_mark_eV": -5.5, "upper_mark_eV": -0.6}, "B 2p": {"electrons_per_atom": 2.5, "centre_eV": -4.41, "lower_mark_eV": -6.3, "upper_mark_eV": -1.4}}, "states_at_the_fermi_level_per_eV_per_atom": 0.51, "mean_states_per_eV_per_atom_in_ranges_from_the_fermi_level": {"−1.5 to 0 eV": 0.89, "−0.3 to 0 eV": 0.57, "0 to 0.3 eV": 0.44, "0 to 1.5 eV": 0.31}, "shares_at_the_fermi_level_percent": {"Ru 4d": 67, "Ta 5d": 19, "B 2p": 3, "the rest": 11}, "states_at_the_fermi_level_per_eV_per_atom_of_its_element": {"Ta 5d": 0.5, "Ru 4d": 0.68, "B 2p": 0.088}}, "structure": {"cell": {"a": 9.237, "c": 3.033}, "sites": [["Mg", "2a", 0, 0, 0], ["Ta", "4g", 0.1775, 0.6775, 0], ["Ru", "2c", 0, 0.5, 0.5], ["Ru", "8j", 0.0717, 0.2178, 0.5], ["B", "4g", 0.3747, 0.8747, 0]], "relaxed_in": "r²SCAN", "starting_structure": "a calculated one from the Alexandria database"}, "ground_state": {"method": "r²SCAN", "program": "our DFT code", "energy_above_hull_meV_per_atom": 23, "magnetic_order": "none"}, "notes_on_the_results": {"notes": ["Within 1.5 eV of the Fermi level the density of states, per eV and atom and averaged over about 0.1 eV, is highest (1.25) at −0.75 eV. Within 1.5 eV of the Fermi level it is lowest (0.20) at +1.00 eV."]}, "run_times": {"this_property": ["Our DFT code, r²SCAN single point with density of states (20 atoms, 192 k-points, 1,078-point k-mesh for the density of states): 34 s on 16 vCPUs (AMD EPYC)."]}}